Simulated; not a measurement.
{"reaction": "Al(tBu)3 + NH3 → Al(tBu)2(NH2) + isobutane", "what": "Exchange of tBu in tris(tert-butyl)aluminium with NH3, in the gas", "ligands": {"tBu": "tert-butyl", "NH2": "amido"}, "about": "Each species is calculated as one uncharged molecule in vacuum, in its lowest form found, whatever its form in a real solid, liquid or vapour. Molecules are chosen to fill series, and some have never been made.", "series": ["Exchange of X in AlX3 with NH3, in the gas", "Exchange of tBu in Al(tBu)3 with a co-reactant, in the gas"], "method": {"program": "The DFT code, in Gaussian basis sets, with all electrons and scalar relativity (X2C).", "structures": "Shapes, conformers and spins were searched with the learned potential OrbMol-v2. The lowest few of each spin were then relaxed in PBE0-D3(BJ), which also gave the harmonic vibrations. That used x2c-TZVPPall on C and H, and the energies' basis on other atoms.", "energies": "Single points on those structures, each with a search for lower electronic states, in x2c-TZVPPall (quadruple zeta from K on) with added diffuse functions, and with no counterpoise correction. Open shells are unrestricted, and so is a singlet where that lowers it. Each species has the spin that is lowest in ωB97M-V, which is the main method. ωB97M(2) is a double hybrid.", "CCSD(T)": "On restricted Hartree–Fock orbitals, in x2c-TZVPPall, plus MP2's change on going to x2c-QZVPPall with added diffuse functions. Hf to Hg instead have cc-pwCVTZ-PP and cc-pwCVQZ-PP, with core potentials. The valence is correlated, with any shells just under it, and the rest is frozen. It isn't extrapolated to a complete basis.", "thermal_terms": "An ideal gas at 1 bar, of rigid rotors with PBE0-D3(BJ)'s unscaled harmonic vibrations. The entropy of modes under about 100 cm⁻¹ is damped by Grimme's formula. Only one conformer counts, so entropies and free energies of floppy molecules are rough. All the methods share these terms, and the spin–orbit shift.", "charges_and_bond_orders": "Intrinsic charges and spin populations come from the DFT code's own form of intrinsic atomic orbitals, and bond orders are Wiberg–Mayer indices in similar orbitals.", "spin_orbit_coupling": "Only degenerate radicals' first-order lowering is counted, from their PBE0 orbitals, or for a free atom from the DFT code's built-in PBE atom."}, "check_against_measurements": "This reaction counts as unchecked, as the check had too few cases like it. On 30 measured exchange enthalpies (nearly all the mean, per ligand, of replacing all of a centre's halides, methyls or hydrides with HF or water), ωB97M-V is off by a mean of 5 kJ/mol (11%), and passes the marks that were set beforehand.", "check_of_the_search": "Of 139 random reactions that were searched again, with 2.5 times the effort and other random starts, 0 of 263 species and 2 of 32 saddles came out over 4 kJ/mol lower. The largest fall in a barrier was 41 kJ/mol (13%). The reaction enthalpies moved by a mean of 0.1 kJ/mol (0.04%). That leaves out 1 whose repeat hadn't ended.", "products_less_reactants": {"enthalpy_at_298_K_kJ_per_mol": {"ωB97M-V": -129.0, "PBE0-D3(BJ)": -125.2, "r²SCAN-D4": -135.1, "ωB97M(2)": -130.8, "CCSD(T)": -130.7}, "agreement": "The 5 values agree on its sign. They span 10 kJ/mol, or 8% of ωB97M-V's.", "its_parts_kJ_per_mol": {"ωB97M-V electronic energy": -130.2, "spin–orbit shift": 0.0, "PBE0-D3(BJ) zero-point energy": 4.6, "heating to 298 K": -3.3}, "PBE0-D3(BJ)_entropy_at_298_K_J_per_mol_K": 32, "ωB97M-V_Gibbs_energy_at_1_bar_kJ_per_mol": {"298 K": -139, "500 K": -146, "700 K": -152}, "D3(BJ)_dispersion's_part_of_PBE0's_value_kJ_per_mol": 16.6}, "barrier": {"path": "One step, in the reactant's spin, in which one molecule of the co-reactant binds to the centre, and passes a hydrogen to the leaving ligand's donor atom. No other mechanism was searched, and one may be faster. Any complex of the two reactants isn't calculated here. Where a Lewis acid meets a base such as NH3 or H2O, the barrier from their complex can be higher by 100 kJ/mol or more.", "search": "It's the lowest found in 32 tries with the learned potential OrbMol-v2, refined in PBE0-D3(BJ). Only the potential's own saddle, which lies close by, was followed downhill to both sides.", "check_against_measurements": "This kind of step is unchecked, as the check had no such case. A check on 9 measured activation energies (of β-hydride elimination from alkyls of B, Al and Ga, and of the decay of SiH4, Si2H6 and GeH4) missed its marks, as only 5 gave a saddle in PBE0. With ωB97M-V added for such saddles, 9 of the same cases give one, and ωB97M-V is off by a mean of 10 kJ/mol (6.3%), and most on Si2H6, whose saddle lies under its products. Its changes between like molecules are 83% off, and too few are clear for a verdict.", "from_the_separate_reactants_to_the_saddle_without_tunnelling": {"enthalpy_at_298_K_kJ_per_mol": {"ωB97M-V": 6.5, "PBE0-D3(BJ)": -4.2, "r²SCAN-D4": -12.6, "ωB97M(2)": 11.0, "CCSD(T)": 9.0}, "agreement": "The 5 values disagree on its sign. They span 24 kJ/mol, or 364% of ωB97M-V's.", "its_parts_kJ_per_mol": {"ωB97M-V electronic energy": 12.8, "spin–orbit shift": 0.0, "PBE0-D3(BJ) zero-point energy": -0.6, "heating to 298 K": -5.6}, "PBE0-D3(BJ)_entropy_at_298_K_J_per_mol_K": -159, "ωB97M-V_Gibbs_energy_at_1_bar_kJ_per_mol": {"298 K": 54, "500 K": 85, "700 K": 116}, "D3(BJ)_dispersion's_part_of_PBE0's_value_kJ_per_mol": -18.5}, "saddle_in_PBE0-D3(BJ)": {"imaginary_wavenumber_cm⁻¹": 1413, "breaking": [{"bond": "N–H", "length_Å": 1.32, "order": 0.41}, {"bond": "Al–C", "length_Å": 2.276, "order": 0.32}], "forming": [{"bond": "C–H", "length_Å": 1.44, "order": 0.34}, {"bond": "Al–N", "length_Å": 1.922, "order": 0.52}], "moving_hydrogen's_intrinsic_charge_e": 0.27, "centre's_intrinsic_charge_e": 1.05, "atoms_Å": "Al 0.000 0.000 0.000; C -2.477 0.867 1.069; C -0.998 0.922 1.467; C -0.862 0.218 2.815; C -0.598 2.387 1.632; H -2.832 -0.158 0.927; H -3.098 1.316 1.857; H -2.683 1.416 0.148; H 0.152 0.269 3.216; H -1.523 0.688 3.558; H -1.144 -0.838 2.766; H -1.231 2.877 2.385; H -0.711 2.952 0.703; H 0.438 2.500 1.960; C 1.362 1.795 -1.955; C 0.222 0.789 -1.829; C -1.086 1.518 -2.153; C 0.407 -0.303 -2.882; H 2.343 1.333 -1.822; H 1.357 2.254 -2.954; H 1.278 2.609 -1.229; H -1.957 0.858 -2.098; H -1.267 2.363 -1.485; H -1.052 1.917 -3.177; H 0.465 0.142 -3.885; H 1.319 -0.885 -2.735; H -0.436 -1.001 -2.898; C 1.997 -1.972 1.902; C 1.912 -1.001 0.723; C 2.425 0.363 1.203; C 2.820 -1.500 -0.395; H 1.690 -2.983 1.619; H 1.366 -1.656 2.736; H 3.028 -2.035 2.270; H 2.383 1.139 0.432; H 3.481 0.273 1.493; H 1.884 0.727 2.076; H 3.837 -1.667 -0.019; H 2.892 -0.784 -1.215; H 2.469 -2.448 -0.813; N -0.560 -1.835 -0.108; H 0.665 -1.602 0.325; H -1.175 -2.262 0.569; H -0.619 -2.334 -0.984"}}, "rates": {"method": "Transition-state theory for this one path, with no tunnelling or recrossing, for a free precursor molecule in 100 Pa of the co-reactant. It's capped where the step or its reverse would outrun the collisions of hard spheres 5 Å across. Where the two bind by over about 90 kJ/mol, most of the precursor can be held as their complex, and reacts more slowly than this. It's the forward rate alone, in the high-pressure limit, so a small molecule at a reactor's pressure can be far slower, and a surface far faster. The rates aren't checked against measurements, and an error of 10 kJ/mol changes one 8-fold at 300 °C. The methods share their entropies, whose error can be tenfold too, and isn't in the spread.", "200 °C": {"log10_of_the_rate_per_s": {"ωB97M-V": 1.0, "PBE0-D3(BJ)": 2.2, "r²SCAN-D4": 3.2, "ωB97M(2)": 0.5, "CCSD(T)": 0.8}, "spread_across_methods_in_powers_of_ten": 2.6, "in_ωB97M-V": {"set_by": "the saddle", "ΔH_kJ_per_mol": 7, "log10_of_the_prefactor_of_exp(−ΔH/RT)_per_s": 1.8}}, "300 °C": {"log10_of_the_rate_per_s": {"ωB97M-V": 1.3, "PBE0-D3(BJ)": 2.3, "r²SCAN-D4": 3.0, "ωB97M(2)": 0.9, "CCSD(T)": 1.1}, "spread_across_methods_in_powers_of_ten": 2.2, "in_ωB97M-V": {"set_by": "the saddle", "ΔH_kJ_per_mol": 8, "log10_of_the_prefactor_of_exp(−ΔH/RT)_per_s": 2.0}}, "400 °C": {"log10_of_the_rate_per_s": {"ωB97M-V": 1.5, "PBE0-D3(BJ)": 2.3, "r²SCAN-D4": 3.0, "ωB97M(2)": 1.1, "CCSD(T)": 1.3}, "spread_across_methods_in_powers_of_ten": 1.8, "in_ωB97M-V": {"set_by": "the saddle", "ΔH_kJ_per_mol": 9, "log10_of_the_prefactor_of_exp(−ΔH/RT)_per_s": 2.2}}}, "species": [{"species": "Al(tBu)3", "name": "tris(tert-butyl)aluminium", "formula": "C12H27Al", "spin": "singlet", "starts_relaxed": {"by the learned potential": 32, "by DFT, until clearly higher": 2}, "in_PBE0-D3(BJ)": {"bonds_to_the_centre": [{"ligand": "tBu", "count": 3, "distances_Å": {"Al–C": 2.003}, "bond_order": 0.77, "relaxed_force_constant_N_per_m": 188, "ligand's_intrinsic_charge_e": -0.34}], "angles_degrees": {"C–Al–C": [120]}, "centre's_charge_e": {"intrinsic": 1.02, "Bader": 2.24}, "dipole_moment_D": 0.14, "highest_filled_level_eV": -6.4, "orbital_gap_eV": 5.63, "zero_point_energy_kJ_per_mol": 951.7, "entropy_at_298_K_J_per_mol_K": 565, "strongest_harmonic_infrared_bands_[cm⁻¹,km/mol]": [[591, 105], [831, 88], [2991, 559], [3060, 86], [3073, 198]], "atoms_Å": "Al 0.000 0.000 0.000; C -2.726 0.509 0.965; C -1.268 0.715 1.375; C -1.090 0.148 2.780; C -0.977 2.220 1.425; H -2.995 -0.551 0.927; H -3.394 0.982 1.699; H -2.955 0.945 -0.008; H -0.075 0.276 3.162; H -1.764 0.663 3.479; H -1.331 -0.916 2.828; H -1.657 2.716 2.132; H -1.115 2.709 0.456; H 0.042 2.435 1.764; C 0.957 1.593 -2.113; C -0.177 0.580 -1.908; C -1.494 1.264 -2.260; C 0.022 -0.585 -2.878; H 1.943 1.166 -1.910; H 0.970 1.945 -3.154; H 0.841 2.479 -1.480; H -2.345 0.583 -2.186; H -1.705 2.129 -1.626; H -1.462 1.627 -3.298; H 0.001 -0.220 -3.915; H 0.976 -1.092 -2.735; H -0.771 -1.333 -2.788; C 1.297 -2.143 1.535; C 1.637 -0.995 0.585; C 2.470 0.045 1.347; C 2.495 -1.556 -0.544; H 0.715 -2.926 1.039; H 0.735 -1.814 2.409; H 2.220 -2.616 1.901; H 2.789 0.872 0.704; H 3.383 -0.418 1.746; H 1.933 0.474 2.197; H 3.412 -2.001 -0.132; H 2.804 -0.792 -1.260; H 1.979 -2.343 -1.099"}}, {"species": "NH3", "name": "ammonia", "formula": "H3N", "smiles": "N", "spin": "singlet"}, {"species": "Al(tBu)2(NH2)", "name": "amidobis(tert-butyl)aluminium", "formula": "C8H20AlN", "spin": "singlet", "starts_relaxed": {"by the learned potential": 32, "by DFT, until clearly higher": 1}, "in_PBE0-D3(BJ)": {"bonds_to_the_centre": [{"ligand": "tBu", "count": 2, "distances_Å": {"Al–C": 1.985}, "bond_order": 0.76, "relaxed_force_constant_N_per_m": 203, "ligand's_intrinsic_charge_e": -0.35}, {"ligand": "NH2", "count": 1, "distances_Å": {"Al–N": 1.776}, "bond_order": 1.01, "relaxed_force_constant_N_per_m": 374, "ligand's_intrinsic_charge_e": -0.38}], "angles_degrees": {"C–Al–C": [125], "C–Al–N": [118]}, "centre's_charge_e": {"intrinsic": 1.08, "Bader": 2.31}, "dipole_moment_D": 0.63, "highest_filled_level_eV": -6.38, "orbital_gap_eV": 5.96, "zero_point_energy_kJ_per_mol": 701.5, "entropy_at_298_K_J_per_mol_K": 497, "strongest_harmonic_infrared_bands_[cm⁻¹,km/mol]": [[426, 112], [681, 138], [2992, 350], [3067, 189], [3099, 158]], "atoms_Å": "Al 0.000 0.000 0.000; C 2.727 -0.984 -0.031; C 1.929 0.243 0.403; C 2.487 1.478 -0.302; C 2.089 0.425 1.915; H 2.668 -1.157 -1.109; H 3.790 -0.860 0.220; H 2.385 -1.895 0.470; H 1.962 2.392 -0.011; H 3.546 1.620 -0.047; H 2.428 1.396 -1.391; H 1.552 1.303 2.286; H 1.733 -0.444 2.476; H 3.148 0.563 2.173; C -2.761 0.888 0.002; C -1.346 1.459 -0.036; C -1.168 2.250 -1.336; C -1.157 2.410 1.145; H -3.503 1.697 -0.047; H -2.958 0.223 -0.844; H -2.955 0.325 0.919; H -1.900 3.069 -1.387; H -1.323 1.627 -2.222; H -0.176 2.702 -1.415; H -1.887 3.230 1.098; H -1.299 1.909 2.107; H -0.163 2.865 1.154; N -0.563 -1.645 -0.358; H 0.028 -2.457 -0.429; H -1.520 -1.905 -0.534"}}, {"species": "isobutane", "name": "isobutane", "formula": "C4H10", "smiles": "CC(C)C", "spin": "singlet"}], "run_times": ["search over shapes, conformers and spins, with the learned potential OrbMol-v2, 4 runs (4 to 40 atoms): 11 to 364 s each on 4 vCPUs (AMD EPYC, Intel Xeon).", "PBE0-D3(BJ) relaxations and vibrations, in the DFT code, 2 runs (30 to 40 atoms): 132 to 341 s each on 16 vCPUs (AMD EPYC).", "single points in four functionals, with PBE0's charges and bond orders, in the DFT code, 3 runs (30 to 44 atoms): 111 to 318 s each on 16 vCPUs (AMD EPYC).", "PBE0-D3(BJ) relaxations and vibrations, in the DFT code, 2 runs (4 to 14 atoms): 7 to 44 s each on 4 vCPUs (AMD EPYC).", "single points in four functionals, with PBE0's charges and bond orders, in the DFT code, 2 runs (4 to 14 atoms): 15 to 52 s each on 4 vCPUs (AMD EPYC).", "CCSD(T) in a triple-zeta basis, and MP2 in a quadruple-zeta one, in the DFT code, 3 runs (30 to 44 atoms): 36 to 114 s each on one H200.", "CCSD(T) in a triple-zeta basis, and MP2 in a quadruple-zeta one, in the DFT code (4 atoms): 3 s on 4 vCPUs (AMD EPYC).", "CCSD(T) in a triple-zeta basis, and MP2 in a quadruple-zeta one, in the DFT code (14 atoms): 26 s on 16 vCPUs (AMD EPYC).", "search for the saddle point, with the learned potential OrbMol-v2 (44 atoms): 1,905 s on 4 vCPUs (AMD EPYC).", "PBE0-D3(BJ) saddle search and vibrations, in the DFT code (44 atoms): 264 s on 16 vCPUs (AMD EPYC)."]}